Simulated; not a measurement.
{"formula": "Rb4AgCd3F12", "space_group": "Im-3m", "property": "electric field gradients and quadrupole couplings", "method": {"name": "r²SCAN", "program": "dft", "known_error": "In our tests on 74 crystals, none a known magnet or with a U, 83 quadrupole couplings lay typically 10% from the measured ones, but small ones can be far off, and in four salts with nearly degenerate d orbitals Fe's Mössbauer splittings were mostly 1.6 to 3 times too large."}, "notes": ["The gradients are for atoms at rest. Vzz is the tensor's principal value of largest size. A coupling is the size of eQVzz/h, for the isotope's tabulated quadrupole moment Q (Stone, IAEA, INDC(NDS)-0833, 2021). A site's number counts its element's sites in the structure's order.", "The remaining notes are on the crystal's structure and ground state.", "r²SCAN can choose the wrong magnetic order, or give one to a crystal that really has none."], "caution": "Some of these results are doubtful; see the notes after them.", "structure": {"cell": {"a": 8.821}, "sites": [["Rb", "8c", 0.25, 0.25, 0.25], ["Ag", "2a", 0, 0, 0], ["Cd", "6b", 0, 0.5, 0.5], ["F", "12d", 0.25, 0, 0.5], ["F", "12e", 0.25, 0, 0]], "relaxed_in": "r²SCAN", "starting_structure": "a calculated one from the Alexandria database"}, "values": {"sites": {"Rb": {"Vzz_1e21_V_per_m2": 0.65, "asymmetry": 0.93, "Vzz_axis": "at 39° to its shortest bond (to F)", "isotope": "87Rb", "quadrupole_coupling_size_MHz": 2.1, "highest_NQR_line_MHz": 1.19}, "Ag": {"Vzz_1e21_V_per_m2": 26.7, "asymmetry": 0.0}, "Cd": {"Vzz_1e21_V_per_m2": 6.95, "asymmetry": 0.0}, "F1": {"Vzz_1e21_V_per_m2": 8.31, "asymmetry": 0.0}, "F2": {"Vzz_1e21_V_per_m2": 13.6, "asymmetry": 0.0}}}, "ground_state": {"method": "r²SCAN", "program": "dft", "energy_above_hull_meV_per_atom": 19, "magnetic_order": "antiferromagnetic"}, "notes_on_the_results": {"notes": ["The gradients are those of the magnetic state, whose order, uneven filling of the orbitals or slight distortion can give a site a gradient or an asymmetry that the structure's symmetry forbids. Where it makes a site's atoms differ, the largest is given. Vzz runs from +4.42 to +6.95 at Cd and from +8.7 to +13.6 at F2. An NQR line leaves out the hyperfine field of that order, which would split it.", "Where the asymmetry is near 1, Vzz's sign and axis say little.", "The remaining notes are on the crystal's structure and ground state.", "A distortion to a lower symmetry strains the crystal by up to 1.4% and shifts atoms by up to 0.09 Å, which is averaged out in the structure that is given.", "Without a U, the gap in r²SCAN of a compound with moments on an open d shell can be several times too narrow."]}, "run_times": {"this_property": ["r²SCAN single point with electric field gradients (40 atoms, 63 k-points, spin-polarised): 50 s on 16 vCPUs (Intel Xeon)."]}}